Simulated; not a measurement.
{"film": "amorphous InGaZnO₄", "guest": "Ag", "charge": "+2", "method": "Plane-wave PAW DFT in our DFT code, at Γ, in fixed periodic cells with one added atom of the guest. Many starts were proposed by a learned potential, and r²SCAN found every structure here, with a cutoff of 330 eV, coarse grids and a held total spin. Energies are single points at those structures, with a free spin and the program's search for lower electronic states, in r²SCAN, r²SCAN+rVV10 and PBEsol at 570 eV, and in HSE06 and DD-PBE0 at 510 eV. (The cutoffs are smooth, and the program's warnings quote their upper ends, 10% higher.) Another method may prefer another site, spin or path than r²SCAN's. DD-PBE0 is PBE0 with 1/ε∞ of exact exchange, here 0.25. A full shell with a wide gap was tested for a magnetic state only in r²SCAN. There is no spin–orbit coupling, and no thermal or zero-point term. A cell's highest filled and lowest empty Kohn–Sham levels are given where they lie at the guest, shifted for its images, which can put them outside the gap.", "cells": "The film is modelled by 6 periodic cells, with no surface, which were chosen from 8 for a low energy and a wide gap. First the learned potential PET-MAD-S 1.6 quenched them from the melt at a median rate of about 60 K/ps, with springs to keep hot anions from pairing. r²SCAN, in an earlier build of our DFT code, then aged each by keeping whichever of over 100 local disturbances lowered it, and r²SCAN+rVV10 relaxed it to zero stress. This record uses 3 of them.", "check_against_measurements": "This film and charge haven't been checked. In the method's main check, which it missed, singly charged ions' barriers in SiO₂ and As₂Se₃ were about a quarter too low. Six looser comparisons were from 56% too low to 31% too high, and four disputed or doubtful measurements were missed by factors of 2 to 9.", "known_errors": "Cells' barriers scatter by a median 21% of their mean. A missed chain leaves a barrier too high, and a missed site too low. Searched twice as hard from another seed, 11 barriers under 2.8 eV moved by a mean of 7% (37% at worst). Higher ones are usually too high: 11 moved by a mean of 12% (39% at worst), mostly downwards. The RPA, at r²SCAN's structures, differed from 113 full shells' barriers by a mean of 4%, and VASP's r²SCAN from 14 barriers by 1%. In cells four times as large, 9 barriers at charge +1 moved by a mean of 1.4%, and 3 other saddles weren't found again. Real films have rarer and deeper traps, and other defects, than a few small cells do.", "film_alone": {"atoms_in_a_cell": {"Ga": 15, "In": 15, "O": 60, "Zn": 15}, "density_g_per_cm3": 6.12, "r²SCAN_permittivity_at_Γ_as_a_median_of_three_cells": {"static": 12.6, "optical": 3.97}, "gap_at_Γ_eV": {"r²SCAN": 1.51, "r²SCAN+rVV10": 1.47, "PBEsol": 0.96, "HSE06": 2.66, "DD-PBE0": 3.38}}, "definitions": "A cell's barrier is the highest top on the lowest chain of hops found that takes the guest from its lowest site to a site at least 10 Å away, and counts from the lowest site. The search, in r²SCAN, pulled the guest from the low sites in many directions, ran elastic bands between some of them, converged the saddles that mattered, and relaxed to both sides of each. The other methods were run only at the first site and r²SCAN's one or two highest tops, so they can miss their own highest. It's that atom's own barrier, with no field and no other defect. The charge is the whole cell's, and the barrier has no correction for its images. The film's strain energy is that of its atoms as they stand, with the guest taken away, over the untouched film. Its lasting change compares the last site with the first, each emptied and relaxed. Two of the film's atoms count as bonded up to 0.33 Å over their covalent radii's sum, unless both are Si, Ge, B or P and they share two or more N, O or C neighbours. A bond is listed as broken or made only if their distance also changes by over 0.5 Å, and a metal's contacts with metals, Si or Ge aren't listed.", "this_charge's_mean_energy_over_the_stablest_at_mid-gap_eV": {"r²SCAN": 0.59, "HSE06": 0.52}, "methods_spread_percent_of_r²SCAN's": 21, "methods_agree_on_the_cells'_order": true, "rates": {"about": "log₁₀ of the rate a second of such a move, from each method's mean barrier, with an assumed prefactor of 10¹³ a second, no field, and the film and the charge unchanged. An error of 0.2 eV is 1.5 powers of ten at 400 °C.", "100 °C": {"r²SCAN": -19.1, "r²SCAN+rVV10": -18.9, "PBEsol": -16.6, "HSE06": -23.2, "DD-PBE0": -23.5, "r²SCAN's_slowest_and_fastest_cells": [-25.6, -14.7]}, "400 °C": {"r²SCAN": -4.8, "r²SCAN+rVV10": -4.7, "PBEsol": -3.4, "HSE06": -7.1, "DD-PBE0": -7.2, "r²SCAN's_slowest_and_fastest_cells": [-8.4, -2.3]}}, "by_cell": {"cell 1": {"search": "8 paths that a learned potential proposed, 285 pulls and 14 bands met 107 sites and 32 converged saddles, in 8,863 force calls, of which the last 3,849 gained little or nothing.", "r²SCAN": {"lowest_site": {"film's_bonds_changed": {"broken": {"Ga–O": 1}, "made": {"Ga–O": 1}}, "neighbours_Å": "O 2.09, O 2.15, O 2.22, O 2.24, O 2.44", "guest's_Bader_charge_e": 0.91, "cell's_moment_μB": 1.0, "guest's_Hirshfeld_moment_μB": 0.4, "highest_filled_level": {"over_the_film's_valence_edge_eV": -0.14, "share_on_the_guest": 0.31}, "lowest_empty_level": {"over_the_film's_valence_edge_eV": 0.77, "share_on_the_guest": 0.38}, "film's_strain_energy_eV": 2.21, "atoms_within_3.6_Å_of_the_guest_xyz": "O -1.13 1.71 0.40; O 1.36 -1.67 0.01; O -1.89 -0.80 -0.85; O 1.08 0.80 1.79; O 1.58 0.27 -1.84; Zn 1.89 -0.97 1.86; Ga -0.59 1.57 2.29; O -1.34 -1.62 2.08; Ga 0.47 -0.76 -2.85; Ga -2.35 -1.91 0.55; In -3.02 1.04 -0.38; Ga 0.35 -3.15 -0.65; In 3.12 -1.09 -1.17; O 0.33 -2.56 -2.45; In 1.55 2.34 -2.22"}, "highest_top": {"distance_from_the_lowest_site_Å": 7.5, "film's_bonds_changed_since_then": {"broken": {"Ga–O": 1, "In–O": 1}, "made": {"Ga–O": 2}}, "neighbours_Å": "O 2.21, O 2.22, O 2.26, In 2.67, Zn 2.73", "guest's_Bader_charge_e": 0.66, "cell's_moment_μB": 1.0, "guest's_Hirshfeld_moment_μB": 0.12, "film's_strain_energy_eV": 1.88, "atoms_within_3.6_Å_of_the_guest_xyz": "O 1.70 -1.03 -0.97; O -0.39 0.77 2.05; O -0.93 -1.21 -1.66; In 1.31 -0.43 2.29; Zn -2.35 0.19 -1.39; O 2.11 1.31 1.33; Ga 0.65 -0.66 -2.66; O -1.69 1.99 -1.30; Ga 0.48 2.41 1.62; O 0.97 1.15 -2.57; O 1.11 -2.41 1.64; O 0.75 3.05 -0.25; Ga 0.00 2.58 -1.92; Zn -0.70 -3.04 -0.90"}, "hops": [{"top_eV": 1.85, "neighbours_at_the_top_Å": "O 2.01, O 2.19, O 2.47, O 2.48, In 2.76, In 2.84", "next_site_eV": 0.57, "neighbours_there_Å": "O 2.11, O 2.16, O 2.23, O 2.33, O 2.60, O 2.69", "guest_moves_Å": 5.1, "film's_largest_move_Å": 1.4, "lesser_sites_passed": 4}, {"top_eV": 1.71, "neighbours_at_the_top_Å": "O 2.05, O 2.16, O 2.18, O 2.20, Zn 2.54, Ga 2.55", "next_site_eV": 1.06, "neighbours_there_Å": "O 2.11, O 2.16, O 2.26, O 2.32, O 2.53", "guest_moves_Å": 2.6, "film's_largest_move_Å": 1.4, "lesser_sites_passed": 2}, {"top_eV": 1.6, "neighbours_at_the_top_Å": "O 2.05, O 2.10, O 2.19, O 2.29, O 2.62, In 2.67", "next_site_eV": 1.23, "neighbours_there_Å": "O 2.15, O 2.19, O 2.24, O 2.30, O 2.51, Zn 2.61, In 2.75", "guest_moves_Å": 3.0, "film's_largest_move_Å": 0.8, "lesser_sites_passed": 1}, {"top_eV": 2.05, "neighbours_at_the_top_Å": "O 2.21, O 2.22, O 2.26, In 2.67, Zn 2.73", "next_site_eV": 1.33, "neighbours_there_Å": "O 1.99, O 2.17, O 2.23, O 2.46", "guest_moves_Å": 2.5, "film's_largest_move_Å": 2.2, "lesser_sites_passed": 2}, {"top_eV": 1.75, "neighbours_at_the_top_Å": "O 2.04, O 2.18, O 2.36, O 2.46, O 2.52", "next_site_eV": 1.36, "neighbours_there_Å": "O 2.07, O 2.08, O 2.15, O 2.21", "guest_moves_Å": 1.4, "film's_largest_move_Å": 1.1}, {"top_eV": 1.9, "neighbours_at_the_top_Å": "O 2.16, O 2.21, O 2.31, O 2.50, O 2.51, Zn 2.58, Zn 2.68", "next_site_eV": 1.08, "neighbours_there_Å": "O 2.06, O 2.07, O 2.19, O 2.52, Zn 2.58", "guest_moves_Å": 2.7, "film's_largest_move_Å": 2.1, "lesser_sites_passed": 2}], "film's_bonds_changed_at_the_end": {"broken": {"Ga–O": 1, "Zn–O": 3}, "made": {"Ga–O": 1, "Zn–O": 3}}, "lasting_change_in_the_film_eV": -0.77}}, "cell 2": {"search": "12 paths that a learned potential proposed, 590 pulls and 14 bands met 297 sites and 91 converged saddles, in 28,347 force calls, of which the last 5,201 gained little or nothing. It had gone on from a lower site that was found after it first ended.", "r²SCAN": {"lowest_site": {"film's_bonds_changed": {"broken": {"Ga–O": 2, "In–O": 7, "Zn–O": 7}, "made": {"Ga–O": 2, "In–O": 10, "Zn–O": 6}}, "neighbours_Å": "O 2.12, O 2.13, O 2.28, O 2.33", "guest's_Bader_charge_e": 0.94, "cell's_moment_μB": 1.0, "guest's_Hirshfeld_moment_μB": 0.41, "highest_filled_level": {"over_the_film's_valence_edge_eV": -0.67, "share_on_the_guest": 0.29}, "lowest_empty_level": {"over_the_film's_valence_edge_eV": 0.16, "share_on_the_guest": 0.41}, "film's_strain_energy_eV": 1.26, "atoms_within_3.6_Å_of_the_guest_xyz": "O -0.85 1.74 -0.87; O 0.44 -1.99 0.62; O -1.19 1.09 1.60; O 2.24 0.63 0.16; O -0.73 -1.15 -2.35; Zn -1.84 0.47 -2.09; O -2.63 -1.18 -0.39; In -1.08 -2.66 -0.93; O 1.60 0.50 -2.51; O 1.13 0.09 2.93; Ga 2.58 -0.06 1.84; Ga 0.17 1.66 2.73; Ga -1.81 2.67 0.60; In 0.60 2.38 -2.32; Ga 0.74 -0.86 -3.36"}, "highest_top": {"distance_from_the_lowest_site_Å": 6.5, "film's_bonds_changed_since_then": {"broken": {"Ga–O": 2, "In–O": 3, "Zn–O": 3}, "made": {"Ga–O": 2, "In–O": 2, "Zn–O": 2}}, "neighbours_Å": "O 2.19, O 2.26, O 2.29, O 2.36, Zn 2.46, Ga 2.62, Zn 2.67, O 2.67, Zn 2.90", "guest's_Bader_charge_e": 0.72, "cell's_moment_μB": 1.0, "guest's_Hirshfeld_moment_μB": 0.21, "lowest_empty_level": {"over_the_film's_valence_edge_eV": -0.31, "share_on_the_guest": 0.23}, "film's_strain_energy_eV": 1.82, "atoms_within_3.6_Å_of_the_guest_xyz": "O 0.64 0.27 2.08; O 1.74 1.29 -0.64; O -1.13 1.14 -1.63; O -2.07 -0.09 1.14; Zn 2.35 0.02 0.74; Ga -2.28 1.27 -0.13; Zn -0.50 -0.43 -2.59; O -0.50 -2.18 -1.46; Ga -0.39 -1.15 2.63; Zn 0.59 -2.82 0.33; Zn 0.51 2.56 -1.49; O -0.91 -2.52 1.49; Zn -2.49 -1.86 0.35; O 2.27 -1.87 1.17; O 2.23 -1.51 -1.85; O -1.81 2.82 0.64"}, "hops": [{"top_eV": 2.24, "neighbours_at_the_top_Å": "O 2.11, O 2.12, O 2.35, O 2.40, Zn 2.52", "next_site_eV": 1.94, "neighbours_there_Å": "O 2.06, O 2.14, O 2.23, O 2.28, Zn 2.62, O 2.66", "guest_moves_Å": 3.3, "film's_largest_move_Å": 1.8, "lesser_sites_passed": 1}, {"top_eV": 2.32, "neighbours_at_the_top_Å": "O 2.05, O 2.18, O 2.22, O 2.25, O 2.52", "next_site_eV": 1.04, "neighbours_there_Å": "O 2.06, O 2.25, O 2.25, O 2.32, O 2.44", "guest_moves_Å": 2.4, "film's_largest_move_Å": 2.0, "lesser_sites_passed": 1}, {"top_eV": 2.16, "top_is": "the highest point of a pull or a band, as no saddle converged", "neighbours_at_the_top_Å": "O 2.10, O 2.20, O 2.34, O 2.61, In 2.62, O 2.70, Zn 2.84", "next_site_eV": 1.08, "neighbours_there_Å": "O 2.07, O 2.22, O 2.25, O 2.38, O 2.48, O 2.63, Zn 2.74", "guest_moves_Å": 0.2, "film's_largest_move_Å": 0.6, "lesser_sites_passed": 1}, {"neighbours_at_the_top_Å": "O 2.19, O 2.26, O 2.29, O 2.36, Zn 2.46, Ga 2.62, Zn 2.67, O 2.67, Zn 2.90", "next_site_eV": 1.3, "neighbours_there_Å": "O 2.11, O 2.17, O 2.18, O 2.25, Zn 2.55, Zn 2.59, O 2.65", "guest_moves_Å": 3.1, "film's_largest_move_Å": 2.0, "lesser_sites_passed": 2}, {"top_eV": 2.35, "next_site_eV": 1.14, "neighbours_there_Å": "O 2.10, O 2.15, O 2.44, O 2.54, Zn 2.67, Zn 2.77", "guest_moves_Å": 1.7, "film's_largest_move_Å": 1.6}, {"top_eV": 2.15, "neighbours_at_the_top_Å": "O 2.01, O 2.08, Zn 2.50, Zn 2.69, Zn 3.15", "next_site_eV": 1.67, "neighbours_there_Å": "O 2.30, O 2.39, O 2.42, O 2.48, Zn 2.56, O 2.70, In 2.76, Ga 2.76, Ga 2.85, Zn 2.88", "guest_moves_Å": 2.4, "film's_largest_move_Å": 1.5, "lesser_sites_passed": 2}], "film's_bonds_changed_at_the_end": {"broken": {"Ga–O": 1, "In–O": 1, "Zn–O": 2}, "made": {"Ga–O": 1, "In–O": 1, "Zn–O": 2}}, "lasting_change_in_the_film_eV": -0.22}}, "cell 3": {"search": "4 paths that a learned potential proposed, 226 pulls and 13 bands met 89 sites and 32 converged saddles, in 7,485 force calls, of which the last 3,796 gained little or nothing.", "r²SCAN": {"lowest_site": {"film's_bonds_changed": {"broken": {"Ga–O": 1}}, "neighbours_Å": "O 2.09, O 2.13, O 2.29, O 2.50, Zn 3.02", "guest's_Bader_charge_e": 0.9, "cell's_moment_μB": 1.0, "guest's_Hirshfeld_moment_μB": 0.38, "lowest_empty_level": {"over_the_film's_valence_edge_eV": -0.0, "share_on_the_guest": 0.39}, "film's_strain_energy_eV": 1.7, "atoms_within_3.6_Å_of_the_guest_xyz": "O 0.90 1.81 -0.52; O -1.03 -1.70 0.75; O 2.04 -0.72 -0.75; O -2.24 0.30 1.07; O 0.03 1.03 2.63; Zn -0.94 -1.35 -2.53; O 0.57 -0.17 -3.03; In -1.23 -0.65 2.78; In 0.26 2.78 1.38; O 2.09 -0.81 2.17; Ga 2.51 -1.79 0.68; Zn 0.85 1.73 -2.52; Ga -2.93 -1.23 0.09; Zn 2.77 1.75 0.08; Ga -0.27 -3.30 0.25; Ga 2.13 -1.08 -2.58; O -0.45 -3.11 -1.59; O -2.65 -1.64 -1.71; O -1.33 3.32 0.16"}, "highest_top": {"distance_from_the_lowest_site_Å": 9.0, "film's_bonds_changed_since_then": {"broken": {"Ga–O": 1, "Zn–O": 3}, "made": {"Ga–O": 2, "In–O": 1, "Zn–O": 3}}, "neighbours_Å": "O 2.02, O 2.11, O 2.57, Zn 2.60", "guest's_Bader_charge_e": 0.81, "cell's_moment_μB": 1.0, "guest's_Hirshfeld_moment_μB": 0.3, "lowest_empty_level": {"over_the_film's_valence_edge_eV": -0.21, "share_on_the_guest": 0.31}, "film's_strain_energy_eV": 3.48, "atoms_within_3.6_Å_of_the_guest_xyz": "O -1.82 0.60 0.64; O 1.20 -0.02 -1.73; O -0.40 -2.14 1.37; Zn 2.55 -0.36 -0.35; O 2.25 -0.36 1.48; O 1.06 2.53 0.62; In -2.73 -0.69 -0.74; Ga -1.69 0.82 2.45; O 0.06 0.98 2.96; In 0.30 -1.67 -2.68; O -0.54 2.43 -1.99; Zn 1.27 -1.77 2.41; O -1.65 -2.27 -1.68; Ga 1.28 2.15 2.36; O 1.26 -3.04 -1.25"}, "hops": [{"top_eV": 1.94, "neighbours_at_the_top_Å": "O 2.08, O 2.13, O 2.19, O 2.30, Zn 2.56, Zn 2.75", "next_site_eV": 1.11, "neighbours_there_Å": "O 2.13, O 2.13, O 2.19, O 2.27, Zn 2.83", "guest_moves_Å": 4.3, "film's_largest_move_Å": 0.9, "lesser_sites_passed": 1}, {"top_eV": 2.11, "neighbours_at_the_top_Å": "O 2.04, O 2.13, O 2.20, O 2.44, In 2.62", "next_site_eV": 1.27, "neighbours_there_Å": "O 2.17, O 2.17, O 2.20, O 2.26, O 2.57, O 2.58, In 2.71", "guest_moves_Å": 4.2, "film's_largest_move_Å": 0.9, "lesser_sites_passed": 5}, {"top_eV": 2.12, "neighbours_at_the_top_Å": "O 2.16, O 2.17, O 2.31, In 2.58, O 2.63, O 2.69, Zn 2.83", "next_site_eV": 1.46, "neighbours_there_Å": "O 2.02, O 2.05, O 2.20, O 2.45, O 2.60, In 2.79", "guest_moves_Å": 2.0, "film's_largest_move_Å": 1.4}, {"top_eV": 2.23, "neighbours_at_the_top_Å": "O 2.02, O 2.11, O 2.57, Zn 2.60", "next_site_eV": 1.07, "neighbours_there_Å": "O 2.11, O 2.16, O 2.18, O 2.26", "guest_moves_Å": 2.6, "film's_largest_move_Å": 1.3, "lesser_sites_passed": 1}, {"top_eV": 1.47, "neighbours_at_the_top_Å": "O 2.12, O 2.15, O 2.16, O 2.23", "next_site_eV": 0.81, "neighbours_there_Å": "O 2.13, O 2.19, O 2.19, O 2.24", "guest_moves_Å": 0.3, "film's_largest_move_Å": 1.7}, {"top_eV": 1.17, "neighbours_at_the_top_Å": "O 2.28, O 2.37, O 2.41, O 2.48, Zn 2.54, O 2.57, Zn 2.67", "next_site_eV": 0.8, "neighbours_there_Å": "O 2.20, O 2.29, O 2.39, Zn 2.69", "guest_moves_Å": 2.0, "film's_largest_move_Å": 0.5}], "film's_bonds_changed_at_the_end": {"made": {"Ga–O": 1, "Zn–O": 1}}, "lasting_change_in_the_film_eV": 0.0}}}, "run_times": ["further relaxations at one charge, in r²SCAN at the searches' cutoff, in our DFT code, 3 runs (106 atoms): 92 to 136 s each on one H100.", "a stretch of the search for hops, in r²SCAN at the searches' cutoff, in our DFT code, 8 runs (106 atoms): 595 to 2,466 s each on one H100.", "searches for saddles and their ends with a learned potential, and not DFT, 8 runs (106 atoms): 374 to 593 s each on one shared H100.", "saddles from proposed paths, in r²SCAN at the searches' cutoff, in our DFT code, 4 runs (106 atoms): 139 to 267 s each on one H100.", "bands that could complete a lower chain, in r²SCAN at the searches' cutoff, in our DFT code, 3 runs (106 atoms): 54 to 78 s each on one H100.", "single points in r²SCAN, with the search for lower states, in our DFT code, 13 runs (105 to 106 atoms): 40 to 1,192 s each on 8 vCPUs (AMD EPYC 9755).", "single points in r²SCAN, then r²SCAN+rVV10, then PBEsol, with the search for lower states, in our DFT code, 8 runs (106 atoms): 160 to 572 s each on 8 vCPUs (AMD EPYC 9755).", "single points in HSE06, then DD-PBE0, with the search for lower states, in our DFT code, 8 runs (106 atoms): 25 to 52 s each on one H100.", "relaxations of the film with the guest taken out, in r²SCAN at the searches' cutoff, in our DFT code, 4 runs (105 atoms): 203 to 331 s each on 4 vCPUs (AMD EPYC 9755)."]}